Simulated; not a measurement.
{"formula": "MgScInSe3", "space_group": "Cmcm", "property": "infrared spectrum", "method": {"name": "r²SCAN+rVV10, from the harmonic vibrations at Γ and the Born charges, with the response to a field in r²SCAN", "program": "dft", "known_error": "In our tests of r²SCAN on 200 measured infrared and Raman lines of 41 crystals, half of the frequencies were within 1.6% and nine in ten within 7%, soft ones worst, but no intensity was compared with a measurement."}, "notes": ["By symmetry, the optical modes are 5Ag + 4B1g + B2g + 5B3g, seen in Raman spectra alone; 6B1u + 6B2u + 4B3u, seen in infrared spectra alone; and 2Au, seen in neither.", "Only a few kinds of bond are examined in naming a mode's motion, so it may also stretch others.", "The lines are at their harmonic, transverse frequencies, and a negative one is imaginary. Stability away from Γ wasn't calculated. Intensities are areas, averaged over directions and for a mole of the formula as it's written. A relative one has the largest as 100, and is null where symmetry forbids the line. Brackets give the direction of the field that is absorbed. Only the main shares of the kinetic energy are given.", "The remaining notes are on the crystal's structure and ground state.", "The gap in r²SCAN+rVV10 is typically 20 to 30% too narrow, by our tests."], "caution": "Some of these results are doubtful; see the notes after them.", "values": {"infrared_active_lines": 16, "strongest_line_cm-1": null, "as_calculated_for_the_unstable_structure": {"strongest_line_cm-1": 168, "its_intensity_km_per_mol": 791, "total_intensity_km_per_mol": 2562, "highest_polar_longitudinal_frequency_cm-1": 380, "lines": [{"frequency_cm-1": -38, "symmetry": "B1u (∥ c)", "relative_intensity": 12, "raman_active": false, "kinetic_energy": "In 69%, Se 24%"}, {"frequency_cm-1": 32, "symmetry": "Ag", "relative_intensity": null, "raman_active": true, "kinetic_energy": "In 62%, Se 28%"}, {"frequency_cm-1": 32, "symmetry": "B3g", "relative_intensity": null, "raman_active": true, "kinetic_energy": "In 99%"}, {"frequency_cm-1": 35, "symmetry": "B1g", "relative_intensity": null, "raman_active": true, "kinetic_energy": "In 97%"}, {"frequency_cm-1": 42, "symmetry": "B3u (∥ a)", "relative_intensity": 7, "raman_active": false, "kinetic_energy": "In 70%, Se 24%"}, {"frequency_cm-1": 53, "symmetry": "B2u (∥ b)", "relative_intensity": 17, "raman_active": false, "kinetic_energy": "In 48%, Se 44%"}, {"frequency_cm-1": 54, "symmetry": "B1u (∥ c)", "relative_intensity": 1, "raman_active": false, "kinetic_energy": "Se 78%, Sc 19%"}, {"frequency_cm-1": 66, "symmetry": "Au", "relative_intensity": null, "raman_active": false, "kinetic_energy": "Se 85%, Sc 15%"}, {"frequency_cm-1": 95, "symmetry": "B1g", "relative_intensity": null, "raman_active": true, "kinetic_energy": "Se 79%, Mg 18%"}, {"frequency_cm-1": 98, "symmetry": "Ag", "relative_intensity": null, "raman_active": true, "kinetic_energy": "Se 54%, In 37%"}, {"frequency_cm-1": 101, "symmetry": "B3g", "relative_intensity": null, "raman_active": true, "kinetic_energy": "Se 89%"}, {"frequency_cm-1": 106, "symmetry": "B3u (∥ a)", "relative_intensity": 2, "raman_active": false, "kinetic_energy": "Se 82%, Mg 15%"}, {"frequency_cm-1": 114, "symmetry": "B2u (∥ b)", "relative_intensity": 2, "raman_active": false, "kinetic_energy": "Se 64%, In 23%"}, {"frequency_cm-1": 114, "symmetry": "B2g", "relative_intensity": null, "raman_active": true, "kinetic_energy": "Se 100%"}, {"frequency_cm-1": 115, "symmetry": "B1g", "relative_intensity": null, "raman_active": true, "kinetic_energy": "Se 98%"}, {"frequency_cm-1": 137, "symmetry": "B3g", "relative_intensity": null, "raman_active": true, "kinetic_energy": "Se 98%"}, {"frequency_cm-1": 141, "symmetry": "B1u (∥ c)", "relative_intensity": 0, "raman_active": false, "kinetic_energy": "Se 84%"}, {"frequency_cm-1": 148, "symmetry": "Ag", "relative_intensity": null, "raman_active": true, "kinetic_energy": "Se 100%"}, {"frequency_cm-1": 161, "symmetry": "B2u (∥ b)", "relative_intensity": 3, "raman_active": false, "kinetic_energy": "Se 93%"}, {"frequency_cm-1": 168, "symmetry": "B3u (∥ a)", "relative_intensity": 100, "raman_active": false, "kinetic_energy": "Sc 82%, Se 17%"}, {"frequency_cm-1": 170, "symmetry": "Au", "relative_intensity": null, "raman_active": false, "kinetic_energy": "Sc 85%, Se 15%"}, {"frequency_cm-1": 173, "symmetry": "Ag", "relative_intensity": null, "raman_active": true, "kinetic_energy": "Se 97%"}, {"frequency_cm-1": 175, "symmetry": "B3g", "relative_intensity": null, "raman_active": true, "kinetic_energy": "Se 100%"}, {"frequency_cm-1": 179, "symmetry": "B1u (∥ c)", "relative_intensity": 67, "raman_active": false, "kinetic_energy": "Sc 70%, Se 30%"}, {"frequency_cm-1": 186, "symmetry": "B2u (∥ b)", "relative_intensity": 0, "raman_active": false, "kinetic_energy": "Sc 66%, Mg 25%"}, {"frequency_cm-1": 229, "symmetry": "B1u (∥ c)", "relative_intensity": 13, "raman_active": false, "kinetic_energy": "Sc 78%, Se 16%"}, {"frequency_cm-1": 246, "symmetry": "B1g", "relative_intensity": null, "raman_active": true, "kinetic_energy": "Mg 79%, Se 21%", "motion": "stretches Mg–Se"}, {"frequency_cm-1": 248, "symmetry": "B2u (∥ b)", "relative_intensity": 21, "raman_active": false, "kinetic_energy": "Sc 86%"}, {"frequency_cm-1": 248, "symmetry": "B3u (∥ a)", "relative_intensity": 18, "raman_active": false, "kinetic_energy": "Mg 78%, Se 20%", "motion": "stretches Mg–Se"}, {"frequency_cm-1": 257, "symmetry": "Ag", "relative_intensity": null, "raman_active": true, "kinetic_energy": "Mg 78%, Se 21%", "motion": "stretches Mg–Se"}, {"frequency_cm-1": 290, "symmetry": "B2u (∥ b)", "relative_intensity": 38, "raman_active": false, "kinetic_energy": "Mg 55%, Sc 24%, Se 19%", "motion": "stretches Mg–Se"}, {"frequency_cm-1": 367, "symmetry": "B3g", "relative_intensity": null, "raman_active": true, "kinetic_energy": "Mg 87%", "motion": "stretches Mg–Se"}, {"frequency_cm-1": 368, "symmetry": "B1u (∥ c)", "relative_intensity": 21, "raman_active": false, "kinetic_energy": "Mg 81%", "motion": "stretches Mg–Se"}]}}, "structure": {"cell": {"a": 3.976, "b": 14.07, "c": 10.721}, "sites": [["Mg", "4c", 0, 0.4353, 0.25], ["Sc", "4a", 0, 0, 0], ["In", "4c", 0, 0.7221, 0.25], ["Se", "4c", 0, 0.0531, 0.25], ["Se", "8f", 0, 0.369, 0.0343]], "relaxed_in": "r²SCAN+rVV10", "starting_structure": "a calculated one from the Open Quantum Materials Database"}, "ground_state": {"method": "r²SCAN+rVV10", "program": "dft", "energy_above_hull_meV_per_atom": 120, "magnetic_order": "none"}, "notes_on_the_results": {"notes": ["No line or strength counts as a value, since the structure is unstable.", "The Born charges, as means over directions and each element's atoms, are 2.06 for Mg, 3.87 for Sc, 2.42 for In and −2.78 for Se. A line's dipole needn't follow from the mean Born charges, since their principal values run from 2.82 to 4.78 for Sc and from −3.43 to −2.27 for Se.", "An imaginary frequency means that in r²SCAN+rVV10 the crystal would distort along that vibration. Moving the atoms along the vibration at 38i cm⁻¹ would lower the space group to Cmc2_1."]}, "run_times": {"this_property": ["r²SCAN+rVV10 finite-difference Γ-point phonons with their ground state (12 atoms, 81 k-points): 2.4 min on 16 vCPUs (Intel Xeon).", "r²SCAN DFPT permittivity and Born charges with their ground state (12 atoms, 81 k-points, further k-points of its own for the field's response): 48 s on 16 vCPUs (Intel Xeon).", "Together these used 51 vCPU-minutes."]}}